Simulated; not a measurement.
{"material": "amorphous Al₆₁Si₂₅B₁₄ oxide", "nominal_atomic_percent": {"Al": 23.24, "B": 5.33, "O": 61.9, "Si": 9.52}, "how_its_cells_were_made": "The learned potential PET-MAD-S 1.6 cooled 6 melts of about 100 atoms (starting temperature 3600 to 4300 K) at 100 to 120 K/ps, with its pressure corrected to DFT's, to 45% of their starting temperature, and then to 300 K in a few ps. VASP, in r²SCAN+rVV10 without spin, then relaxed each glass's atoms and volume at 0 K. Springs kept the hot anions from pairing. So fast a quench leaves more disorder than a real glass has, and the composition may really crystallise or unmix.", "cell": "Number 3 of 6. One cell's values scatter about the glass's.", "atoms_in_the_cell": {"Al": 23, "B": 5, "O": 62, "Si": 10}, "structure": {"method": "A learned potential's quench, last relaxed in r²SCAN+rVV10 by our DFT code.", "cubic_cell_side_angstrom": 10.503, "positions_angstrom": {"Al": [[4.85, 2.87, 7.37], [0.93, 8.56, 6.32], [0.37, 1.75, 5.84], [4.29, 9.94, 9.7], [5.82, 4.23, 4.1], [6.5, 9.49, 5.55], [2.08, 7.94, 0.32], [9.56, 9.88, 4.42], [4.2, 3.98, 1.91], [2.85, 0.34, 7.49], [3.36, 2.63, 5.12], [3.55, 9.87, 2.0], [1.41, 1.19, 3.05], [10.2, 4.16, 9.31], [4.92, 8.01, 7.59], [1.84, 6.21, 2.92], [8.55, 4.2, 5.51], [7.95, 1.76, 6.99], [7.08, 6.68, 5.59], [1.04, 4.28, 6.89], [10.32, 8.68, 1.57], [8.79, 9.9, 7.6], [3.98, 5.62, 5.41]], "B": [[0.16, 1.55, 8.39], [3.46, 3.64, 9.9], [0.85, 6.74, 8.69], [6.35, 5.99, 1.81], [2.65, 6.66, 6.97]], "O": [[2.45, 5.37, 6.67], [5.52, 0.48, 10.18], [4.06, 4.81, 10.47], [10.26, 7.67, 8.61], [5.65, 4.97, 2.39], [8.53, 3.93, 8.92], [4.93, 0.32, 2.2], [6.42, 8.0, 6.7], [2.72, 0.32, 9.38], [2.99, 9.17, 3.47], [7.66, 5.27, 6.78], [3.79, 3.2, 8.7], [2.1, 0.46, 1.51], [2.48, 4.82, 1.91], [0.34, 0.63, 4.39], [9.27, 7.72, 0.58], [9.86, 9.41, 6.19], [1.75, 7.5, 7.54], [0.39, 1.29, 9.79], [8.59, 6.19, 4.76], [8.0, 6.47, 9.13], [1.39, 7.66, 1.92], [7.3, 1.3, 1.5], [0.16, 4.28, 0.44], [0.4, 2.99, 8.13], [0.46, 5.41, 8.28], [8.13, 0.22, 3.89], [7.15, 8.25, 4.45], [3.8, 1.56, 6.63], [4.41, 3.91, 5.97], [4.25, 3.36, 3.63], [2.88, 1.09, 4.19], [0.26, 5.61, 3.29], [3.85, 7.12, 6.5], [2.48, 3.05, 0.17], [9.45, 8.37, 3.28], [5.69, 5.83, 4.93], [4.9, 9.96, 5.18], [9.28, 1.06, 8.06], [1.03, 0.86, 7.36], [4.66, 7.12, 9.04], [2.37, 9.68, 6.03], [10.27, 4.83, 5.76], [9.74, 10.42, 1.85], [3.08, 6.13, 4.07], [0.6, 7.35, 5.17], [7.37, 6.58, 2.48], [7.5, 0.05, 6.55], [1.04, 2.72, 2.43], [0.91, 9.3, 0.07], [7.37, 9.21, 1.96], [7.34, 3.61, 4.46], [6.52, 2.57, 7.37], [9.22, 2.5, 5.96], [5.04, 2.7, 1.07], [4.25, 9.58, 7.99], [1.64, 2.99, 5.67], [1.73, 6.7, 9.76], [6.02, 4.9, 8.81], [8.21, 9.07, 8.95], [3.61, 8.88, 0.51], [6.01, 6.43, 0.58]], "Si": [[8.14, 0.15, 2.24], [1.46, 0.32, 10.45], [5.18, 5.84, 9.82], [3.38, 10.07, 4.74], [7.58, 5.09, 8.41], [10.21, 6.11, 4.69], [1.41, 3.74, 1.25], [8.91, 7.74, 9.53], [5.7, 1.24, 1.11], [7.83, 8.03, 2.96]]}}, "density": {"method": "The volume that VASP's r²SCAN+rVV10 gave after the learned potential's quench.", "known_error": "It was 4% from the measured density (root mean square) in 45 oxide glasses and dense films.", "g_per_cm3": 2.79}, "thermal_conductivity": {"method": "Calculated by the harmonic theory of Allen and Feldman, in r²SCAN+rVV10 without spin, by our plane-wave PAW DFT code. That relaxed the cell's atoms again at its volume, to 0.003 eV/Å, and found its force constants by perturbation theory, at 500 eV and Γ. They were interpolated to 4×4×4 wavevectors, with the long-ranged forces of the Born charges. A mode's diffusivity sums its couplings to the others by the heat flux, and we gave that sum's delta function a Gaussian's standard deviation of 1.6 meV, which is four spacings of the lower half of the modes. The modes have Bose–Einstein statistics, and the structure is frozen at every temperature. Anharmonicity, the long free paths of sound waves, any electrons' heat and a film's interfaces are left out.", "known_error": "It usually reads low, and it failed its check on films. For about 55 bulk oxide glasses at room temperature, it gave a median 0.8 of the measured value, and 0.65 to 1.1 for eight in ten. About a quarter of those were measured as diffusivities, which we multiplied by our own heat capacities. For 19 oxide and nitride films the median was 0.8 too, but that range was 0.5 to 1.6, and it predicted the changes between one laboratory's films no better than assuming none. In–Zn and In–Ga–Zn oxides read 0.45 to 0.75, and no oxide of Hf or Zr could be checked. Other temperatures are nearly unchecked, and the cold values can be much lower still, as Si₃N₄'s was at 100 K.", "at_300_k_w_per_m_k": 1.11, "along_x_y_and_z_at_300_k_w_per_m_k": [1.12, 1.06, 1.15], "by_temperature_w_per_m_k": {"100 K": 0.467, "150 K": 0.705, "200 K": 0.882, "250 K": 1.01, "300 K": 1.11, "400 K": 1.24, "500 K": 1.32, "600 K": 1.37}}, "dielectric_response": {"method": "Perturbation theory in r²SCAN+rVV10 by our DFT code, on a shifted 2×2×2 mesh, with the ions' part from the harmonic modes at Γ. One soft mode can dominate that part in a cell.", "known_error": "These weren't themselves checked against measurements. In 356 oxide cells both constants were a median 2% above those of a method in VASP, whose static constant erred by about 25% against measured oxides. That one was 1.6 to 1.8 times too high for five of nine films with much La or Zr, and only 0.4 to 0.6 of the four highest measured constants, those of Nb₂O₅, SrTa₂O₆, LaLuO₃ and a bismuth borate.", "electronic_dielectric_constant": 2.58, "static_dielectric_constant": 6.72, "mean_born_charges_e": {"Al": 2.75, "B": 2.34, "O": -1.73, "Si": 3.21}}, "run_times": ["r²SCAN+rVV10 relaxation, perturbation theory with a field and Allen–Feldman sums in our DFT code (100 atoms): 286 s on 16 vCPUs (AMD EPYC)."]}